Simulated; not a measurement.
{"formula": "Ni4IrPt3", "space_group": "C2/m", "property": "electric field gradients and quadrupole couplings", "method": {"name": "r²SCAN", "program": "our DFT code", "known_error": "These runs use our DFT code's usual PAW data, as the ground state did."}, "notes": ["The gradients are for atoms at rest. Vzz is the tensor's principal value of largest size. A coupling is the size of eQVzz/h, for the isotope's tabulated quadrupole moment Q (Stone, IAEA, INDC(NDS)-0833, 2021). A site's number counts its element's sites in the structure's order.", "Spin–orbit coupling is left out, which can move the gradients at and beside Ir and Pt. In our tests it moved some heavy elements' by next to nothing, and Bi's in Bi₂Se₃ by over half.", "The gradients are those of the magnetic state, whose order, uneven filling of the orbitals or slight distortion can give a site a gradient or an asymmetry that the structure's symmetry forbids. Where it makes a site's atoms differ, the largest is given. An NQR line leaves out the hyperfine field of that order, which would split it.", "The remaining notes are on the crystal's structure and ground state.", "The magnetic orders were compared without spin–orbit coupling, which is strong on Ir, and can change which is lowest.", "r²SCAN can give a metal moments that are too large, or that the real one lacks, and can choose the wrong order."], "structure": {"cell": {"a": 8.112, "b": 3.809, "c": 7.627, "beta": 118.05}, "sites": [["Ni", "4i", 0.2506, 0, 0.8779], ["Ni", "4i", 0.25, 0, 0.3723], ["Ir", "2a", 0, 0, 0], ["Pt", "2c", 0, 0, 0.5], ["Pt", "4i", 0.4984, 0, 0.7523]], "relaxed_in": "r²SCAN", "starting_structure": "a calculated one from the Alexandria database"}, "values": {"sites": {"Ni1": {"Vzz_1e21_V_per_m2": 1.4, "asymmetry": 0.36, "isotope": "61Ni", "quadrupole_coupling_size_MHz": 5.48, "highest_NQR_line_MHz": 2.8}, "Ni2": {"Vzz_1e21_V_per_m2": 1.85, "asymmetry": 0.47, "isotope": "61Ni", "quadrupole_coupling_size_MHz": 7.24, "highest_NQR_line_MHz": 3.75}, "Ir": {"Vzz_1e21_V_per_m2": 6.02, "asymmetry": 0.16, "Vzz_axis": "at 45° to its shortest bond (to Ni)", "isotope": "191Ir", "quadrupole_coupling_size_MHz": 119, "highest_NQR_line_MHz": 59.7}, "Pt1": {"Vzz_1e21_V_per_m2": 4.55, "asymmetry": 0.13}, "Pt2": {"Vzz_1e21_V_per_m2": 5.17, "asymmetry": 0.15}}}, "ground_state": {"method": "r²SCAN", "program": "our DFT code", "energy_above_hull_meV_per_atom": 33, "magnetic_order": "ferromagnetic"}, "notes_on_the_results": {"notes": ["By Löwdin's projections in our DFT code, Ir's d orbitals hold 8.04 electrons, and dxy + dx²−y² − (dxz + dyz)/2 − dz² is −0.11, with z along the axis of Vzz. These counts move charge from anions to cations, so they compare only between sites with like neighbours, and to about 0.03 electron. A positive imbalance makes Vzz more positive, but uneven p orbitals, which aren't counted, often outweigh it.", "The gradient at Pt1 and Pt2 is what is left of large parts that cancel.", "The gradient at Ir is less sure than the known error says.", "The gradient at Ni1 and Ni2 is less sure than the known error says. In our repeats of gradients over 0.3 × 10²¹ V/m² that passed our other checks, our DFT code's and VASP's sizes differed by over a quarter at 17 of 48 sites of Ni, against 4% of the sites of most other elements.", "At Ni1, Ni2, Pt1 and Pt2, a coarser mesh of k-points may change the gradient by up to a quarter, or by 0.04 × 10²¹ V/m² where it is small.", "We haven't compared a gradient at Pt1 and Pt2 with measurement, so the known error doesn't cover it."]}, "run_times": {"this_property": ["Our DFT code, r²SCAN single point with electric field gradients (8 atoms, 3,888 k-points, spin-polarised): 1.9 min on 16 vCPUs (Intel Xeon).", "Our DFT code, r²SCAN single point with electric field gradients on a coarser k-mesh as a check (8 atoms, 1,944 k-points, spin-polarised): 4.4 min on 16 vCPUs (Intel Xeon).", "Our DFT code, r²SCAN single point (8 atoms, 882 k-points, spin-polarised): 88 s on 16 vCPUs (AMD EPYC).", "Together these used 2.1 vCPU-hours."]}}